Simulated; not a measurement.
{"formula": "Zn2NF", "space_group": "Pna2_1", "property": "Seebeck coefficient against doping and temperature", "of": {"carriers": "electrons"}, "method": {"name": "Boltzmann equation at a constant relaxation time, on r²SCAN's bands with spin–orbit coupling", "program": "The DFT code and BoltzTraP2 26.3.1", "known_error": "In our only tests with gaps over 1 eV in r²SCAN, on three oxides and TiCoSb, whose gaps reach 2.2 eV, it fell short of all 14 measured coefficients, typically by a third."}, "notes": ["BoltzTraP2 interpolated the bands from 142 k-points that symmetry leaves distinct, and misses further points near the edges by about 1 meV.", "Each mass is that of one parabolic band with as many electrons and the same conductivity or Seebeck coefficient.", "The values without an axis are for grains of all orientations side by side.", "While one sign of carrier conducts, the coefficient depends on how the relaxation time changes with energy, and not on its length. The second set of values has scattering in proportion to the density of states, which in doped crystals missed measurements by more, nearly always falling short, and sometimes had the wrong sign.", "The highest power factor is sought among the dopings of 10¹⁷ to 10²¹ per cm³ that give the coefficient the carriers' own sign, and leave the Fermi level within 0.5 eV of the gap.", "Doping only moves the Fermi level in the static crystal's bands, which is crude at 10²¹ per cm³. Phonon drag and polarons are left out, and whether the crystal can be so doped or so heated isn't calculated.", "The remaining notes are on the crystal's structure and ground state.", "The gap in r²SCAN is typically 20 to 30% too narrow, by our tests."], "caution": "Some of these results are doubtful; see the notes after them.", "values": {"net_doping_per_cm3": [1e+18, 1e+19, 1e+20, 1e+21], "seebeck_coefficient_microvolt_per_K": {"300 K": [-367, -180, -53, null], "600 K": [-458, -264, -101, null], "900 K": [-512, -316, -139, null]}, "seebeck_coefficient_with_scattering_by_density_of_states_microvolt_per_K": {"300 K": [-317, -139, -31, null], "600 K": [-407, -216, -65, null], "900 K": [-459, -264, -95, null]}, "seebeck_coefficient_by_axis_microvolt_per_K": {"a": {"300 K": [-366, -179, -52, null], "600 K": [-456, -262, -99, null], "900 K": [-509, -313, -137, null]}, "b": {"300 K": [-367, -180, -53, null], "600 K": [-458, -264, -101, null], "900 K": [-512, -316, -140, null]}, "c": {"300 K": [-368, -181, -54, null], "600 K": [-459, -265, -102, null], "900 K": [-514, -318, -142, null]}}, "conductivity_over_relaxation_time_1e18_per_ohm_m_s": {"300 K": [0.074, 0.73, 6.7, null], "600 K": [0.071, 0.7, 6.6, null], "900 K": [0.068, 0.68, 6.5, null]}, "conductivity_over_relaxation_time_by_axis_1e18_per_ohm_m_s": {"a": {"300 K": [0.075, 0.74, 6.7, null], "600 K": [0.071, 0.71, 6.5, null], "900 K": [0.068, 0.67, 6.3, null]}, "b": {"300 K": [0.075, 0.74, 6.8, null], "600 K": [0.072, 0.71, 6.7, null], "900 K": [0.069, 0.69, 6.6, null]}, "c": {"300 K": [0.072, 0.71, 6.7, null], "600 K": [0.07, 0.69, 6.6, null], "900 K": [0.068, 0.67, 6.5, null]}}, "fermi_level_above_the_conduction_band_bottom_eV": {"300 K": [-0.04, 0.03, 0.2, null], "600 K": [-0.14, -0.02, 0.19, null], "900 K": [-0.27, -0.08, 0.17, null]}, "conductivity_mass_in_electron_masses": {"300 K": [0.38, 0.39, 0.42, null], "600 K": [0.4, 0.4, 0.43, null], "900 K": [0.41, 0.42, 0.44, null]}, "seebeck_mass_in_electron_masses": {"300 K": [0.37, 0.37, 0.39, null], "600 K": [0.38, 0.38, 0.39, null], "900 K": [0.38, 0.39, 0.4, null]}, "highest_power_factor_over_relaxation_time_1e10_W_per_m_K2_s": {"300 K": 2.5, "600 K": 6.9, "900 K": 13}, "doping_at_that_power_factor_per_cm3": {"300 K": 2e+19, "600 K": 6e+19, "900 K": 1e+20}, "seebeck_coefficient_at_that_power_factor_microvolt_per_K": {"300 K": -130, "600 K": -132, "900 K": -134}, "gap_of_these_bands_eV": 2.03}, "structure": {"cell": {"a": 5.866, "b": 7.356, "c": 6.004}, "sites": [["Zn", "4a", 0.0285, 0.0037, 0], ["Zn", "4a", 0.0877, 0.6522, 0.2461], ["N", "4a", 0.0846, 0.1242, 0.7369], ["F", "4a", 0.0782, 0.5373, 0.5702]], "relaxed_in": "r²SCAN", "starting_structure": "a guess, made by putting other elements into another crystal's structure, and relaxing or resizing it with learned potentials"}, "ground_state": {"method": "r²SCAN", "program": "dft", "energy_above_hull_meV_per_atom": 8, "magnetic_order": "none"}, "notes_on_the_results": {"notes": ["The bands have a gap of 2.03 eV, against a gap of 2.03 eV without spin–orbit coupling.", "Within 0.3 eV of their bottom, the conduction bands have minima at Γ (one valley).", "A null Seebeck coefficient at one doping is where the Fermi level would lie over 0.5 eV beyond the gap, which wasn't calculated.", "The remaining notes are on the crystal's structure and ground state.", "The crystal lies 8 meV per atom above another structure of this formula, one from our own calculations in space group Pbam."]}, "run_times": {"this_property": ["r²SCAN+SOC single point with band energies, 3 runs (16 atoms, 36 k-points): from 17 s (bands at 25 k-points) to 51 s (bands at 105 k-points) on 16 vCPUs (AMD EPYC), summing to 88 s.", "BoltzTraP2, band interpolation and Boltzmann transport (16 atoms, 14 bands, 142 irreducible k-points): 5 s on 4 vCPUs (AMD EPYC).", "BoltzTraP2, band interpolation and search for valleys (16 atoms, 14 bands, 142 irreducible k-points): 3 s on 4 vCPUs (AMD EPYC).", "Together these used 24 vCPU-minutes."]}}